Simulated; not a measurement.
{"film": "amorphous WO₃", "guest": "Cd", "charge": "+2", "method": "Plane-wave PAW DFT in our DFT code, at Γ, in fixed periodic cells with one added atom of the guest. Many starts were proposed by a learned potential, and r²SCAN found every structure here, with a cutoff of 330 eV, coarse grids and a held total spin. Energies are single points at those structures, with a free spin and the program's search for lower electronic states, in r²SCAN, r²SCAN+rVV10 and PBEsol at 570 eV, and in HSE06 and DD-PBE0 at 510 eV. (The cutoffs are smooth, and the program's warnings quote their upper ends, 10% higher.) Another method may prefer another site, spin or path than r²SCAN's. DD-PBE0 is PBE0 with 1/ε∞ of exact exchange, here 0.29. A full shell with a wide gap was tested for a magnetic state only in r²SCAN. There is no spin–orbit coupling, and no thermal or zero-point term. A cell's highest filled and lowest empty Kohn–Sham levels are given where they lie at the guest, shifted for its images, which can put them outside the gap.", "cells": "The film is modelled by 6 periodic cells, with no surface, which were chosen from 7 for a low energy and a wide gap. First the learned potential PET-MAD-S 1.6 quenched them from the melt at a median rate of about 70 K/ps, with springs to keep hot anions from pairing. r²SCAN, in an earlier build of our DFT code, then aged each by keeping whichever of over 100 local disturbances lowered it, and r²SCAN+rVV10 relaxed it to zero stress. The cells that are wide enough to use are open ones, with large voids and many terminal O. This record uses 2 of them.", "check_against_measurements": "This film and charge haven't been checked. In the method's main check, which it missed, singly charged ions' barriers in SiO₂ and As₂Se₃ were about a quarter too low. Six looser comparisons were from 56% too low to 31% too high, and four disputed or doubtful measurements were missed by factors of 2 to 9.", "known_errors": "Cells' barriers scatter by a median 21% of their mean. A missed chain leaves a barrier too high, and a missed site too low. Searched twice as hard from another seed, 11 barriers under 2.8 eV moved by a mean of 7% (37% at worst). Higher ones are usually too high: 11 moved by a mean of 12% (39% at worst), mostly downwards. The RPA, at r²SCAN's structures, differed from 113 full shells' barriers by a mean of 4%, and VASP's r²SCAN from 14 barriers by 1%. In cells four times as large, 9 barriers at charge +1 moved by a mean of 1.4%, and 3 other saddles weren't found again. Real films have rarer and deeper traps, and other defects, than a few small cells do.", "film_alone": {"atoms_in_a_cell": {"O": 81, "W": 27}, "density_g_per_cm3": 5.0, "gap_at_Γ_eV": {"r²SCAN": 2.71, "r²SCAN+rVV10": 2.71, "PBEsol": 2.35, "HSE06": 3.7, "DD-PBE0": 4.81}}, "definitions": "A cell's barrier is the highest top on the lowest chain of hops found that takes the guest from its lowest site to a site at least 10 Å away, and counts from the lowest site. The search, in r²SCAN, pulled the guest from the low sites in many directions, ran elastic bands between some of them, converged the saddles that mattered, and relaxed to both sides of each. The other methods were run only at the first site and r²SCAN's one or two highest tops, so they can miss their own highest. It's that atom's own barrier, with no field and no other defect. The charge is the whole cell's, and the barrier has no correction for its images. The film's strain energy is that of its atoms as they stand, with the guest taken away, over the untouched film. Its lasting change compares the last site with the first, each emptied and relaxed. Two of the film's atoms count as bonded up to 0.33 Å over their covalent radii's sum, unless both are Si, Ge, B or P and they share two or more N, O or C neighbours. A bond is listed as broken or made only if their distance also changes by over 0.5 Å, and a metal's contacts with metals, Si or Ge aren't listed.", "this_charge's_mean_energy_over_the_stablest_at_mid-gap_eV": {"r²SCAN": 0.0, "HSE06": 0.0}, "mean_barrier_eV": {"r²SCAN": 1.85, "r²SCAN+rVV10": 1.8, "PBEsol": 1.78, "HSE06": 1.87, "DD-PBE0": 1.85}, "methods_spread_percent_of_r²SCAN's": 5, "methods_agree_on_the_cells'_order": true, "rates": {"about": "log₁₀ of the rate a second of such a move, from each method's mean barrier, with an assumed prefactor of 10¹³ a second, no field, and the film and the charge unchanged. An error of 0.2 eV is 1.5 powers of ten at 400 °C.", "100 °C": {"r²SCAN": -12.0, "r²SCAN+rVV10": -11.3, "PBEsol": -11.0, "HSE06": -12.3, "DD-PBE0": -12.0, "r²SCAN's_slowest_and_fastest_cells": [-12.7, -11.4]}, "400 °C": {"r²SCAN": -0.9, "r²SCAN+rVV10": -0.5, "PBEsol": -0.3, "HSE06": -1.0, "DD-PBE0": -0.9, "r²SCAN's_slowest_and_fastest_cells": [-1.2, -0.5]}}, "by_cell": {"cell 1": {"search": "110 pulls and 0 bands met 68 sites and 10 converged saddles, in 4,759 force calls, of which the last 3,895 gained little or nothing.", "barrier_eV": {"r²SCAN": 1.8, "r²SCAN+rVV10": 1.79, "PBEsol": 1.68, "HSE06": 1.72, "DD-PBE0": 1.71}, "r²SCAN": {"lowest_site": {"film's_bonds_changed": "none", "neighbours_Å": "O 2.17, O 2.21, O 2.21, O 2.21", "guest's_Bader_charge_e": 1.49, "cell's_moment_μB": 0, "film's_strain_energy_eV": 1.14, "atoms_within_3.6_Å_of_the_guest_xyz": "O 0.66 -1.88 -0.85; O 0.29 1.59 1.50; O -0.84 1.61 -1.26; O -1.48 -0.79 1.44; W -1.02 2.20 2.51"}, "highest_top": {"distance_from_the_lowest_site_Å": 7.4, "film's_bonds_changed_since_then": {"made": {"W–O": 1}}, "neighbours_Å": "O 2.02, O 2.05, O 2.50", "guest's_Bader_charge_e": 1.44, "cell's_moment_μB": 0, "film's_strain_energy_eV": 1.71, "atoms_within_3.6_Å_of_the_guest_xyz": "O -1.16 0.26 -1.64; O 1.00 -0.04 1.79; O 2.41 0.60 -0.36; O -2.32 1.85 0.22; W 2.64 0.61 1.61; W -2.36 1.56 -1.85; O -1.17 2.08 2.69"}, "hops": [{"top_eV": 0.72, "neighbours_at_the_top_Å": "O 2.07, O 2.11, O 2.20", "next_site_eV": 0.38, "neighbours_there_Å": "O 2.17, O 2.22, O 2.22, O 2.24, O 2.62", "guest_moves_Å": 2.7, "film's_largest_move_Å": 0.4}, {"top_eV": 1.8, "neighbours_at_the_top_Å": "O 2.02, O 2.05, O 2.50", "next_site_eV": 0.76, "neighbours_there_Å": "O 2.15, O 2.25, O 2.27, O 2.30", "guest_moves_Å": 7.5, "film's_largest_move_Å": 1.0, "lesser_sites_passed": 4}], "film's_bonds_changed_at_the_end": "none", "lasting_change_in_the_film_eV": 0.0}}, "cell 2": {"search": "324 pulls and 8 bands met 170 sites and 33 converged saddles, in 18,209 force calls, of which the last 3,836 gained little or nothing. It had gone on from a lower site that was found after it first ended.", "barrier_eV": {"r²SCAN": 1.9, "r²SCAN+rVV10": 1.81, "PBEsol": 1.87, "HSE06": 2.02, "DD-PBE0": 2.0}, "r²SCAN": {"lowest_site": {"film's_bonds_changed": {"broken": {"W–O": 11}, "made": {"W–O": 8}}, "neighbours_Å": "O 2.23, O 2.24, O 2.29, O 2.29, O 2.31", "guest's_Bader_charge_e": 1.5, "cell's_moment_μB": 0, "film's_strain_energy_eV": 0.76, "atoms_within_3.6_Å_of_the_guest_xyz": "O -1.78 0.46 1.27; O 1.93 0.50 -1.00; O -0.30 2.26 -0.16; O 1.00 -1.18 1.70; O -1.42 -1.57 -0.92; O 2.84 1.71 1.23"}, "highest_top": {"distance_from_the_lowest_site_Å": 7.4, "film's_bonds_changed_since_then": "none", "neighbours_Å": "O 2.10, O 2.13, O 2.21, O 2.59", "guest's_Bader_charge_e": 1.43, "cell's_moment_μB": 0, "film's_strain_energy_eV": 0.63, "atoms_within_3.6_Å_of_the_guest_xyz": "O 0.67 0.94 -1.76; O -0.22 -1.02 1.86; O 1.48 -1.51 -0.67; O -0.67 2.49 0.20; O -2.06 0.75 -1.79; O -1.48 -2.70 -0.11; W -1.32 -2.37 1.67; O -2.81 -0.96 1.24; W -1.67 2.42 -1.37; O -1.01 1.46 2.77; O -2.92 1.60 0.76"}, "hops": [{"top_eV": 1.28, "neighbours_at_the_top_Å": "O 2.18, O 2.21, O 2.28, O 2.51", "next_site_eV": 0.76, "neighbours_there_Å": "O 2.16, O 2.19, O 2.21, O 2.23", "guest_moves_Å": 6.1, "film's_largest_move_Å": 1.4, "lesser_sites_passed": 7}, {"top_eV": 1.59, "neighbours_at_the_top_Å": "O 2.09, O 2.15, O 2.25", "next_site_eV": 1.05, "neighbours_there_Å": "O 2.18, O 2.26, O 2.28, O 2.35, O 2.54", "guest_moves_Å": 2.1, "film's_largest_move_Å": 1.4}, {"top_eV": 1.39, "neighbours_at_the_top_Å": "O 2.10, O 2.13, O 2.18", "next_site_eV": 0.99, "neighbours_there_Å": "O 2.15, O 2.20, O 2.23, O 2.27, O 2.59", "guest_moves_Å": 2.4, "film's_largest_move_Å": 0.9}, {"top_eV": 1.9, "neighbours_at_the_top_Å": "O 2.10, O 2.13, O 2.21, O 2.59", "next_site_eV": 0.58, "neighbours_there_Å": "O 2.21, O 2.23, O 2.28, O 2.32, O 2.39", "guest_moves_Å": 5.8, "film's_largest_move_Å": 2.6}, {"top_eV": 0.95, "top_is": "the highest point of a pull or a band, as no saddle converged", "neighbours_at_the_top_Å": "O 2.23, O 2.25, O 2.26, O 2.30, O 2.42", "next_site_eV": 0.38, "neighbours_there_Å": "O 2.18, O 2.21, O 2.29, O 2.33, O 2.40", "guest_moves_Å": 0.2, "film's_largest_move_Å": 1.4, "lesser_sites_passed": 1}, {"top_eV": 1.58, "neighbours_at_the_top_Å": "O 2.06, O 2.08, O 2.19", "next_site_eV": 1.27, "neighbours_there_Å": "O 2.07, O 2.07, O 2.14", "guest_moves_Å": 5.3, "film's_largest_move_Å": 1.8, "lesser_sites_passed": 2}], "film's_bonds_changed_at_the_end": {"broken": {"W–O": 4}, "made": {"W–O": 4}}, "lasting_change_in_the_film_eV": 0.72}}}, "doubts": ["Some of these results are doubtful; see the notes after them."], "notes_on_the_results": {"doubts": ["In cell 2 the guest leaves the film damaged, so a lower way probably exists, which may be a collective one."]}, "run_times": ["further relaxations at one charge, in r²SCAN at the searches' cutoff, in our DFT code, 2 runs (109 atoms): 142 to 143 s each on one H100.", "a stretch of the search for hops, in r²SCAN at the searches' cutoff, in our DFT code, 3 runs (109 atoms): 557 to 1,442 s each on one H100.", "relaxations of the film with the guest taken out, in r²SCAN at the searches' cutoff, in our DFT code, 4 runs (108 atoms): 345 to 840 s each on 4 vCPUs (AMD EPYC 9755).", "single points in r²SCAN, with the search for lower states, in our DFT code, 8 runs (108 to 109 atoms): 115 to 1,095 s each on 8 vCPUs (AMD EPYC 9755).", "single points in r²SCAN, then r²SCAN+rVV10, then PBEsol, with the search for lower states, in our DFT code, 4 runs (109 atoms): 211 to 242 s each on 8 vCPUs (AMD EPYC 9755).", "single points in HSE06, then DD-PBE0, with the search for lower states, in our DFT code, 4 runs (109 atoms): 20 to 35 s each on one H100.", "bands that could complete a lower chain, in r²SCAN at the searches' cutoff, in our DFT code (109 atoms): 23 s on one H100."]}